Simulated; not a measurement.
{"formula": "Eu3SnI8", "space_group": "R-3m", "property": "Mössbauer parameters", "of": {"nucleus": "151Eu"}, "method": {"name": "r²SCAN+rVV10", "program": "dft", "known_error": "In our tests its isomer shifts missed 26 measured ones by 1.3 mm/s on average, of a range of 14."}, "notes": ["The parameters are for atoms at rest. Velocities are for the γ ray of 21.54 keV. The coupling is eQVzz, for the ground level's tabulated quadrupole moment Q of +903 mb (Stone, IAEA, INDC(NDS)-0833, 2021). A site's number counts its element's sites in the structure's order.", "The isomer shift is against EuF₃, from the density at the nucleus by a straight line that is fitted to the measured shifts of 26 sites. It spreads the shifts of Eu(II) about half as widely again as they are measured. For Eu(III) it has held only in oxides and a fluoride. Beside Cl and Br, r²SCAN left that ion partly divalent, and its shift 4 mm/s too low. We haven't compared this nucleus's calculated couplings with measured ones.", "Spin–orbit coupling is left out, which can move the gradients at and beside Eu, Sn and I. In our tests it moved some heavy elements' by next to nothing, and Bi's in Bi₂Se₃ by over half.", "The gradients are those of the magnetic state, whose order, uneven filling of the orbitals or slight distortion can give a site a gradient or an asymmetry that the structure's symmetry forbids.", "The remaining notes are on the crystal's structure and ground state.", "r²SCAN can make the volume of a compound of divalent Eu 5% too small.", "r²SCAN puts europium's filled 4f states too high, so the real gap may be much wider than r²SCAN's.", "The ground state's two gaps alone don't show whether spin–orbit coupling has inverted the bands.", "With spin–orbit coupling a gap in r²SCAN+rVV10 is usually too narrow, unless the bands are inverted, so it needn't be nearer the real one than the gap without.", "r²SCAN+rVV10 can choose the wrong magnetic order, or give one to a crystal that really has none."], "caution": "The crystal's structure or ground state is in some doubt; see the notes after the results.", "structure": {"cell": {"a": 4.6, "c": 84.051}, "sites": [["Eu", "3a", 0, 0, 0], ["Eu", "6c", 0, 0, 0.4173], ["Sn", "3b", 0, 0, 0.5], ["I", "6c", 0, 0, 0.062], ["I", "6c", 0, 0, 0.1453], ["I", "6c", 0, 0, 0.2275], ["I", "6c", 0, 0, 0.3114]], "relaxed_in": "r²SCAN+rVV10", "starting_structure": "a calculated one, made by putting other elements into a structure from the Materials Project or the Crystallography Open Database and relaxing it with the learned potential PET-OMat"}, "values": {"sites": {"Eu1": {"isomer_shift_mm_per_s": -13.2, "quadrupole_coupling_mm_per_s": 0.91, "Vzz_1e21_V_per_m2": 0.73, "asymmetry": 0, "Vzz_axis": "along c"}, "Eu2": {"isomer_shift_mm_per_s": -13.2, "quadrupole_coupling_mm_per_s": 0.85, "Vzz_1e21_V_per_m2": 0.68, "asymmetry": 0, "Vzz_axis": "along c"}}, "mean_isomer_shift_mm_per_s": -13.2}, "ground_state": {"method": "r²SCAN+rVV10", "program": "dft", "energy_above_hull_meV_per_atom": 10, "magnetic_order": "ferromagnetic", "kind_of_order_is_decided_in_this_method": false}, "notes_on_the_results": {"notes": ["No hyperfine field is given, since in our tests at Eu and Gd its contact part was 3 to 8 times the whole measured field.", "The remaining notes are on the crystal's structure and ground state.", "The magnetic order is undecided, since the lowest states are too close to rank with confidence."]}, "run_times": {"this_property": ["r²SCAN+rVV10 single point with electric field gradients (12 atoms, 128 k-points, spin-polarised): 23 s on 16 vCPUs (AMD EPYC)."]}}